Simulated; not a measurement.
{"formula": "CrMnRuSn", "space_group": "F-43m", "property": "Mössbauer parameters", "of": {"nucleus": "99Ru"}, "method": {"name": "r²SCAN", "program": "dft", "known_error": "In our tests its isomer shifts missed 11 measured ones by 0.06 mm/s on average, of a range of 1.9."}, "notes": ["The parameters are for atoms at rest. Velocities are for the γ ray of 89.4 keV.", "The hyperfine field rests on the calculated magnetic order, leaves out its orbital and dipolar parts, which can be as large, and isn't given as a value. In our tests on two oxides, with parallel spins, it was 0.9 and 2.9 times the measured one.", "The isomer shift is against Ru metal, from the density at the nucleus by a straight line that is fitted to the measured shifts of 11 sites. Four of those are complex ions, which we calculated in salts of our own choice.", "The values leave out spin–orbit coupling.", "The remaining notes are on the crystal's structure and ground state.", "r²SCAN can give a metal moments that are too large, or that the real one lacks, and can choose the wrong order."], "structure": {"cell": {"a": 6.272}, "sites": [["Cr", "4a", 0, 0, 0], ["Mn", "4c", 0.25, 0.25, 0.25], ["Ru", "4b", 0.5, 0.5, 0.5], ["Sn", "4d", 0.75, 0.75, 0.75]], "relaxed_in": "r²SCAN", "starting_structure": "a calculated one from the Alexandria database"}, "values": {"sites": {"Ru": {"isomer_shift_mm_per_s": -0.52, "quadrupole_coupling_mm_per_s": 0, "contact_hyperfine_field_T": null}}}, "ground_state": {"method": "r²SCAN", "program": "dft", "energy_above_hull_meV_per_atom": 0, "magnetic_order": "ferrimagnetic"}, "notes_on_the_results": {"notes": ["At Ru the calculation gives a contact hyperfine field of +9.8 T, counted as positive along the crystal's net spin moment.", "By Löwdin's projections, Ru's d orbitals hold 7.66 electrons. These counts move charge from anions to cations, so they compare only between sites with like neighbours, and to about 0.03 electron."]}, "run_times": {"this_property": ["r²SCAN single point with electric field gradients (4 atoms, 25×25×25 k-mesh, spin-polarised): 42 s on 16 vCPUs (AMD EPYC).", "r²SCAN single point with electric field gradients (4 atoms, 19×19×19 k-mesh, spin-polarised): 89 s on 4 vCPUs (AMD EPYC).", "r²SCAN single point (4 atoms, 15×15×15 k-mesh, spin-polarised): 58 s on 4 vCPUs (Intel Xeon).", "Together these used 21 vCPU-minutes."]}}